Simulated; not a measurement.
{"formula": "CaMnTeO6", "space_group": "P312", "property": "band gap and magnetic moments under pressure", "method": {"name": "r²SCAN+U (U = 1.7 eV on Mn), from cells of slightly less and more volume with the shape and atoms relaxed, at 0 K", "program": "dft", "known_error": "In our tests of r²SCAN on nine mostly stiff crystals without moments, the gap's dE/d ln V was on average 1.0 eV from the measured one and its dE/dP 7 meV per GPa, though a soft crystal's error per GPa can be many times that, and those tests say nothing of a magnet's slopes."}, "notes": ["The slopes leave out spin–orbit coupling, which can change them.", "The remaining notes are on the crystal's structure and ground state.", "In our tests on oxides, the gap in r²SCAN with a U missed measured ones by 0.5 eV on average, and was about as often too wide as too narrow.", "r²SCAN+U can choose the wrong magnetic order, or give one to a crystal that really has none."], "values": {"gap_slope_with_pressure_meV_per_GPa": 22.7, "gap_slope_with_log_volume_eV": -2.41, "least_direct_gap_slope_with_log_volume_eV": -2.42, "log_moment_slope_with_log_volume": 0.25, "hydrostatic_bulk_modulus_GPa": 106}, "structure": {"cell": {"a": 5.051, "c": 5.057}, "sites": [["Ca", "1a", 0, 0, 0], ["Mn", "1d", "1/3", "2/3", 0.5], ["Te", "1f", "2/3", "1/3", 0.5], ["O", "6l", 0.0031, 0.3732, 0.7099]], "relaxed_in": "r²SCAN+U (U = 1.7 eV on Mn)", "starting_structure": "a calculated one, made by putting other elements into a structure from the Materials Project or the Crystallography Open Database and relaxing it with the learned potential PET-OMat"}, "ground_state": {"method": "r²SCAN+U", "program": "dft", "energy_above_hull_meV_per_atom": 0, "band_gap_eV": 2.98, "band_gap_with_spin_orbit_eV": 2.98, "magnetic_order": "antiferromagnetic"}, "notes_on_the_results": {"notes": ["With 2% less and more volume (steps of 0.02 in ln V), and the shape and atoms relaxed, in the same magnetic order, the pressure changes by +2.23 and −2.02 GPa, which is a bulk modulus of 106 GPa. Each 1% of volume changes a by 0.17% and c by 0.65%.", "The r²SCAN+U gap changes by +46 meV when squeezed and by −50 meV when stretched, so dE/d ln V is −2.41 eV and dE/dP is 22.7 meV per GPa.", "The least direct gap changes by +48 meV when squeezed and by −48 meV when stretched, so its dE/d ln V is −2.42 eV and its dE/dP is 22.8 meV per GPa.", "The integral of the spin density's size, which is 0.38 μB per atom, changes by −0.50% when squeezed and by +0.51% when stretched, so d ln m/d ln V is 0.25."]}, "run_times": {"this_property": ["r²SCAN+U relaxation in a fixed cell, 7 runs (36 atoms, 98 k-points, spin-polarised): from 77 s (2 steps) to 2.4 min (5 steps) on 16 vCPUs (AMD EPYC), summing to 14 min.", "r²SCAN+U single point with band energies, 3 runs (36 atoms, 98 k-points, bands at 35 k-points, spin-polarised): 88 s to 1.8 min each on 16 vCPUs (AMD EPYC), summing to 4.8 min.", "Together these used 5.0 vCPU-hours."]}}